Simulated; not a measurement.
{"formula": "BaTe2", "space_group": "I4/mcm", "property": "point defect", "of": {"defect": "I on Te's site"}, "method": {"name": "HSE06 supercell at one k-point, with the atoms held where r²SCAN+rVV10 left them after a search in PBEsol, and corrected for its size", "program": "VASP 6.6.1, with our DFT code for the band gap and the permittivities, and pydefect 0.10.1 for the correction", "known_error": "Twenty donors' levels were 0.13 eV from measured ones on average, but the eight deeper than 0.1 eV were 0.3 off and the worst 1.2."}, "notes": ["Charges from +1 to −1 were calculated, in a supercell of 48 atoms whose images lie 13.5 Å apart. There, at one mean-value k-point, away from Γ, VASP relaxed ten defect structures with PBEsol, and then, with r²SCAN+rVV10, the best at each charge that the defect held. A relaxation stops, often at its first step in the second functional, once it is predicted to gain under 4 meV more in the first or 8 meV in the second, and that gain is counted. One that runs out of steps may have up to 50 meV left. The size correction (after Kumagai and Oba) uses a static permittivity of 9.6 to 11.8 by axis.", "Only the nearest neighbours are listed, so longer bonds may be left out.", "The remaining notes are on the crystal's structure and ground state.", "Without spin–orbit coupling, a narrow gap in r²SCAN+rVV10 of a compound of Sb, Te, Hg or Tl can be too wide as well as too narrow."], "caution": "The crystal's structure or ground state is in some doubt; see the notes after the results.", "structure": {"cell": {"a": 7.204, "c": 8.925}, "sites": [["Ba", "4a", 0, 0, 0.25], ["Te", "8h", 0.1368, 0.6368, 0]], "relaxed_in": "r²SCAN+rVV10", "starting_structure": "a calculated one from the Materials Project"}, "values": {"host_band_gap_eV": 1.12, "stable_charges": [1, 0, -1], "transition_levels": [{"charges": "+1/0", "above_valence_band_eV": 0.29, "below_conduction_band_eV": 0.83}, {"charges": "0/-1", "above_valence_band_eV": 0.6, "below_conduction_band_eV": 0.52}]}, "ground_state": {"method": "r²SCAN+rVV10", "program": "our DFT code", "energy_above_hull_meV_per_atom": 0, "magnetic_order": "none"}, "notes_on_the_results": {"notes": ["VASP then ran HSE06 on three of the defect's structures and on the perfect cell, with the atoms held. Those are the states that were stable in r²SCAN or might become so, and the hybrid hasn't tested any other charge. The valence-band top is the perfect cell's highest level, moved by r²SCAN's step from its k-point to the true top, and the gap of 1.1 eV is HSE06's by our DFT code. These values leave out spin–orbit coupling, which narrows the ground state's gap by 0.05 eV.", "As the Fermi level rises through the gap, the defect's charge goes from +1 to 0, then −1. (+1/0) lies 0.29 eV above the valence-band top and 0.83 eV below the conduction-band bottom. (0/−1) lies 0.60 eV above the valence-band top and 0.52 eV below the conduction-band bottom.", "Counting from the valence-band top, the study from r²SCAN+rVV10's energies, in the same gap, has (+1/0) at 0.15 eV; (0/−1) at 0.57 eV.", "At a charge of +1, it has 2 Te at 3.24 to 3.80 Å and 4 Ba at 3.61 to 3.66 Å, where Te had 2 Te at 2.79 to 3.95 Å and 4 Ba at 3.58 Å. At a charge of 0, with one unpaired electron and 61% of the atoms' spin on one Te, it has 5 Te at 3.28 to 3.97 Å and 4 Ba at 3.55 Å, where Te had 5 Te at 2.79 to 3.95 Å and 4 Ba at 3.58 Å. At a charge of −1, it has 4 Ba at 3.42 to 3.50 Å and 5 Te at 3.57 to 4.00 Å, where Te had 3 Te at 2.79 to 3.95 Å and 4 Ba at 3.58 Å, and lies 0.4 Å off the site.", "The remaining notes are on the crystal's structure and ground state.", "Learned potentials relaxed some other structures of this formula and put them higher, and DFT didn't calculate them, so one may still be lower."]}, "run_times": {"this_property": ["Our DFT code, r²SCAN single point, 2 runs (6 atoms): 7 s (75 k-points) and 7 s (192 k-points) on 4 vCPUs (AMD EPYC).", "Our DFT code, r²SCAN single point with band energies, 3 runs (6 atoms, 5×5×5 k-mesh): from 7 s (bands at 11 k-points) to 12 s (bands at 59 k-points) on 4 vCPUs (AMD EPYC), summing to 27 s.", "Our DFT code, HSE06 single point with band energies (6 atoms, 75 k-points, bands at 5 k-points): 80 s on 16 vCPUs (AMD EPYC).", "Our DFT code, r²SCAN DFPT Γ-point phonons, permittivity and Born charges with their ground state (6 atoms, 75 k-points, 7×7×7 k-mesh for the density and further k-points of its own for the field's response): 44 s on 16 vCPUs (AMD EPYC).", "pydefect, finite-size charge corrections, 11 runs: 2 to 3 s each on 4 vCPUs, summing to 23 s.", "Its runs, timed or not, include those on the perfect crystal, and the semilocal search for the defect's structures."]}}